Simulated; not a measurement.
{"formula": "Rb4AgF5", "space_group": "I4", "property": "band gap", "method": {"name": "HSE06, without phonons or spin–orbit coupling, but for the values that name the coupling", "program": "dft"}, "values": {"band_gap_eV": 4.75, "gap_type": "direct", "valence_top_at": "Γ", "conduction_bottom_at": "Γ", "least_direct_gap_eV": 4.75, "band_gap_with_spin_orbit_eV": 4.7}, "structure": {"cell": {"a": 8.616, "c": 5.577}, "sites": [["Rb", "8c", 0.0975, 0.2957, 0], ["Ag", "2a", 0, 0, 0.4803], ["F", "2a", 0, 0, 0.0378], ["F", "8c", 0.0898, 0.2757, 0.5022]], "relaxed_in": "r²SCAN", "starting_structure": "a calculated one from the Alexandria database"}, "ground_state": {"method": "r²SCAN", "program": "dft", "energy_above_hull_meV_per_atom": 32, "band_gap_eV": 3.3, "magnetic_order": "none"}, "notes_on_the_results": {"notes": ["The gap with spin–orbit coupling is HSE06's, less the 0.05 eV that the coupling takes from the gap in r²SCAN on this structure."], "on_the_method": {"known_error": "In our tests on ten ionic halides to which it gave 4 to 6 eV, HSE06 was 1.1 to 2.6 eV narrower than the measured band gap."}}, "run_times": {"this_property": ["HSE06 single point with band energies (10 atoms, 45 k-points, bands at 5 k-points): 10 s on 16 vCPUs (AMD EPYC).", "r²SCAN+SOC single point with band energies (10 atoms, 45 k-points, with a search for the band edges over many further k-points): 34 s on 16 vCPUs (Intel Xeon).", "Together these used 12 vCPU-minutes.", "Of these, the runs added for a study of the band edges with spin–orbit coupling (methods run: r²SCAN+SOC) used 9.1 vCPU-minutes.", "A calculation may also rest on runs that weren't added for it."]}}